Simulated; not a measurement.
{"formula": "TmRhSn", "space_group": "P-62m", "property": "electric field gradients and quadrupole couplings", "method": {"name": "r²SCAN", "program": "our DFT code", "known_error": "In our tests on 74 crystals, 83 quadrupole couplings of various elements lay typically 10% from the measured ones, and within 25% four times in five, though small ones can be far off."}, "notes": ["The gradients are for atoms at rest. Vzz is the tensor's principal value of largest size. A site's number counts its element's sites in the structure's order.", "Spin–orbit coupling is left out, which can move the gradients at and beside Sn. In our tests it moved some heavy elements' by next to nothing, and Bi's in Bi₂Se₃ by over half.", "In our tests on five metals of lanthanides with 4f in the core, each relaxed in both codes, our DFT code's and VASP's gradients at atoms other than the lanthanide and Pt differed by up to a quarter, and small ones and their asymmetries by more.", "The remaining notes are on the crystal's structure and ground state.", "Tm is calculated as trivalent, with its 4f electrons held in the core, so their moment and levels are left out. Its PAW file is pslibrary's, regenerated with an added f projector that was set by agreement with VASP.", "The ground state's values with spin–orbit coupling are our DFT code's without it, plus the changes that VASP finds in r²SCAN, since our DFT code can't add it with our PAW files that hold 4f electrons in the core."], "caution": "Some of these results are doubtful; see the notes after them.", "values": {"sites": {"Tm": {"Vzz_1e21_V_per_m2": null}, "Rh1": {"Vzz_1e21_V_per_m2": 8.45, "asymmetry": 0.0, "Vzz_axis": "along c"}, "Rh2": {"Vzz_1e21_V_per_m2": 17.0, "asymmetry": 0.0, "Vzz_axis": "along c"}, "Sn": {"Vzz_1e21_V_per_m2": -9.35, "asymmetry": 0.87}}}, "structure": {"cell": {"a": 7.55, "c": 3.685}, "sites": [["Tm", "3f", 0.4024, 0, 0], ["Rh", "1a", 0, 0, 0], ["Rh", "2d", "1/3", "2/3", 0.5], ["Sn", "3g", 0.7337, 0, 0.5]], "relaxed_in": "r²SCAN", "starting_structure": "a measured one from the Crystallography Open Database"}, "ground_state": {"method": "r²SCAN", "program": "our DFT code", "energy_above_hull_meV_per_atom": 0, "magnetic_order_without_4f_moments": "none"}, "notes_on_the_results": {"notes": ["In 10²¹ V/m², Vzz comes out as +6.75 (asymmetry 0.57) at Tm. That isn't given as a value, since the 4f electrons are frozen as a round shell, which leaves out their own gradient.", "By Löwdin's projections, Rh1's d orbitals hold 8.48 electrons, and dxy + dx²−y² − (dxz + dyz)/2 − dz² is +0.08, with z along the axis of Vzz; Rh2's d orbitals hold 8.48 electrons, and dxy + dx²−y² − (dxz + dyz)/2 − dz² is −0.03, with z along the axis of Vzz. These counts move charge from anions to cations, so they compare only between sites with like neighbours, and to about 0.03 electron. A positive imbalance makes Vzz more positive, but uneven p orbitals, which aren't counted, often outweigh it.", "At Sn, a coarser mesh of k-points may change the gradient by up to a quarter, or by 0.04 × 10²¹ V/m² where it is small.", "Where the asymmetry is near 1, Vzz's sign and axis say little.", "The remaining notes are on the crystal's structure and ground state.", "Learned potentials relaxed some other structures of this formula and put them higher, and DFT didn't calculate them, so one may still be lower."]}, "run_times": {"this_property": ["Our DFT code, r²SCAN single point with electric field gradients (9 atoms, 2,662 k-points): 22 s on 16 vCPUs (AMD EPYC).", "Our DFT code, r²SCAN single point with electric field gradients (9 atoms, 1,377 k-points): 47 s on 4 vCPUs (AMD EPYC).", "Our DFT code, r²SCAN single point (9 atoms, 637 k-points): 27 s on 4 vCPUs (AMD EPYC).", "Together these used 11 vCPU-minutes."]}}